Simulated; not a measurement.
{"formula": "LaIrSbO6", "space_group": "P312", "property": "electronic permittivity and Born charges", "method": {"name": "HSE06 perturbation theory, with the ions held, on the structure from r²SCAN, in its magnetic order and averaged over that order's domains", "program": "dft", "known_error": "In our tests of HSE06 on 15 magnetic insulators, beside four in which it gave no value or didn't finish, the electronic permittivity was typically 6% from the measured one, and no crystal's mean error was much over 10%, except in two compounds of Eu, whose values were 20 and 51% too high, but no tested crystal had a moment on a 4d or 5d metal."}, "notes": ["The indices and the reflectance, at normal incidence, hold well below the gap and above the vibrations, and the polarisability is by Clausius and Mossotti's relation. A single permittivity is a mean over directions, and the single index and the reflectance follow from the mean electronic permittivity. The principal indices are listed lowest first, and the birefringence is their spread.", "Tensors have x along a and y in the plane of a and b, and a Born tensor is that of the atom at its site's listed position, with a row for each direction of the field.", "The structure's stability wasn't tested in HSE06.", "The values leave out spin–orbit coupling.", "The remaining notes are on the crystal's structure and ground state.", "The magnetic orders were compared without spin–orbit coupling, which is strong on Ir, and can change which is lowest.", "r²SCAN can choose the wrong magnetic order, or give one to a crystal that really has none."], "caution": "Some of these results are doubtful; see the notes after them.", "values": {"electronic_permittivity": 4.4, "refractive_index": 2.1, "principal_refractive_indices": [1.931, 2.174, 2.174], "birefringence": 0.243, "reflectance_below_the_gap": 0.125, "electronic_polarisability_Å3_per_formula_unit": 15.9, "electronic_permittivity_tensor": [[4.73, 0, 0], [0, 4.73, 0], [0, 0, 3.73]], "born_charges_e": [{"site": "La", "mean": 4.61, "tensor": [[4.16, 0, 0], [0, 4.16, 0], [0, 0, 5.49]]}, {"site": "Ir", "mean": 3.31, "tensor": [[3.78, 0, 0], [0, 3.78, 0], [0, 0, 2.37]]}, {"site": "Sb", "mean": 4.64, "tensor": [[5.53, 0, 0], [0, 5.53, 0], [0, 0, 2.88]]}, {"site": "O", "mean": -2.09, "tensor": [[-2.16, -0.32, 0.12], [-0.47, -2.33, -0.88], [0.24, -0.92, -1.79]]}]}, "structure": {"cell": {"a": 5.294, "c": 5.181}, "sites": [["La", "1a", 0, 0, 0], ["Ir", "1d", "1/3", "2/3", 0.5], ["Sb", "1f", "2/3", "1/3", 0.5], ["O", "6l", -0.0009, 0.3649, 0.2903]], "relaxed_in": "r²SCAN", "starting_structure": "a calculated one, made by putting other elements into a structure from the Materials Project or the Crystallography Open Database and relaxing it with the learned potential PET-OMat"}, "ground_state": {"method": "r²SCAN", "program": "dft", "energy_above_hull_meV_per_atom": 61, "magnetic_order": "ferromagnetic", "kind_of_order_is_decided_in_this_method": false}, "notes_on_the_results": {"notes": ["Where the gap without exact exchange is narrow or closed, as it is here, HSE06's electronic permittivity can be far off.", "The remaining notes are on the crystal's structure and ground state.", "The magnetic order is undecided, since the lowest states are too close to rank with confidence.", "A distortion to a lower symmetry strains the crystal by up to 1.3% and shifts atoms by up to 0.04 Å, which is averaged out in the structure that is given.", "Without a U, the gap in r²SCAN of a compound with moments on an open d shell can be several times too narrow."]}, "run_times": {"this_property": ["HSE06 single point (9 atoms, 64 k-points, spin-polarised): 59 s on 16 vCPUs (Intel Xeon).", "HSE06 DFPT permittivity and Born charges with their ground state (9 atoms, 64 k-points, further k-points of its own for the field's response, spin-polarised): 5.5 min on 32 vCPUs (Intel Xeon).", "Together these used 3.2 vCPU-hours."]}}